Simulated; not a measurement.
{"material": "amorphous Si₁₆Se₇₃Te₁₁", "family": "selector and phase-change alloys", "design": {"base": "Se", "second": "Te", "second_percent": 11, "third": "Si", "third_percent": 16, "fourth": null, "fourth_percent": 0}, "nominal_atomic_percent": {"Se": 73.0, "Si": 16.0, "Te": 11.0}, "method": "One cell of this glass, which learned potentials quenched from the melt and DFT then relaxed. One cell's values scatter about the glass's. The melts were cooled under a load, which was chosen to bring six trial glasses near their measured densities. So fast a quench leaves more disorder than a real glass has, and the composition may really crystallise or unmix. The cells were relaxed in r²SCAN+rVV10 at one k-point, without spin, first by VASP and then more tightly by our DFT code, which moved this cell's atoms by up to 0.94 Å. The density, the neighbours, the spectrum and HSE06's levels are our DFT code's, of the cells as it left them. The moduli, the formation energy and any dielectric constant are VASP's, of the cells as VASP had left them. A cell counts as relaxed if no force is over 0.15 eV/Å. A learned potential proposes how the ions follow a strain or a field, and directions in which it slides are pinned. That can leave one cell's modulus a fifth too high. The moduli are Voigt's averages, an upper bound. Neighbours are counted within 0.4 Å of the sum of their covalent radii but not across four-membered rings, and their means are over the atoms. The mean bond length averages each kind of bond's median. The formation energy is from the elements' crystals and molecules, whose runs had their own cutoff and k-meshes, with no correction. The electrons' responses are plain r²SCAN's. The spectrum is our DFT code's, of independent electrons on a 2×2×2 mesh, with the empty bands raised by HSE06's shift. Tauc's line is fitted where α is 100,000 to 400,000 per cm. The index is at 1550 nm, from that spectrum alone. The index leaves out the defects' absorption, below the Tauc gap or under 0.25 eV in r²SCAN. From that cut up to the foot of the range of Tauc's fit, or to 0.2 eV above the cut if that is higher, ε₂ is capped by a curve of Tauc's form, (1 − cut/E)², which is scaled to meet the spectrum there, so that ε₂ falls to zero with no step. That shape is a choice. The cut, and the share of ε₂ that the cap keeps, are the whole glass's. A nearly gapless cell's index can be a fifth from the others'. In plain r²SCAN this cell's gap is 0.26 eV at Γ, but 0.05 eV on the spectrum's mesh, so a gap at Γ overstates its band gap.", "check_against_measurements": {"summary": "Against measurements on chalcogenide films and glasses, this method's mean error, and its root-mean-square error in a change, were: density 3% low and 4% (32 cases, and 1 with no value); Young's modulus 14% low and 20% (32 cases); index 7% high and 11% (18 cases); dielectric constant κ 4% high and 24% (8 cases, and 2 with no value); Tauc gap 22% low and 29% (27 cases). Over amorphous materials of all sorts, they were 1% high and 2% for 50 bond lengths, and 1% high and 13% for 53 coordination numbers. Between like materials the Tauc gap did no better than predicting no change. There were too few cases to judge dielectric constant κ. No formation energy or thermal conductivity was compared. The check didn't have the cap on the spectrum, or our DFT code's relaxation, spectra and levels, so the errors with those are untested.", "properties": {"density": {"bar": "met", "least_change_taken_as_resolved": "10%"}, "Young's modulus": {"bar": "missed, with an error in a change of 20%, against a bar of 13% and 44% for predicting no change", "least_change_taken_as_resolved": "22%"}, "refractive index": {"bar": "missed, with an error in a change of 11%, against a bar of 3.5% and 22% for predicting no change", "least_change_taken_as_resolved": "13%"}, "mean bond length": {"bar": "missed, with an error in a change of 2.7% among films, against a bar of 2% and 22% for predicting no change", "least_change_taken_as_resolved": "4%"}, "mean coordination number": {"bar": "missed, with an error in a change of 13% (15% among films), against a bar of 10% and 69% for predicting no change", "least_change_taken_as_resolved": "17%"}}, "failed": {"Tauc gap, between like materials": "an error in a change of 29%, against a bar of 9% and 24% for predicting no change"}}, "atoms_in_the_cell": {"Se": 73, "Si": 16, "Te": 11}, "density_g_per_cm3": 4.051, "youngs_modulus_gpa": null, "mean_coordination": 2.32, "mean_bond_length_angstrom": 2.366, "formation_energy_ev_per_atom": -0.136, "refractive_index": 2.577, "tauc_gap_ev": 1.474, "bulk_modulus_gpa": null, "shear_modulus_gpa": null, "hse06_gap_between_levels_at_gamma_ev": 0.335, "failures": ["It gave no response to a field. As VASP had left it, its gap in r²SCAN is under 0.25 eV, which is too narrow for a finite field."], "structure_from_the_learned_potential": {"cubic_cell_side_angstrom": 14.634, "positions_angstrom": {"Se": [[11.515, 5.094, 5.134], [0.021, 12.882, 3.601], [9.743, 1.298, 2.788], [3.643, 13.614, 9.143], [4.716, 12.97, 5.946], [8.18, 12.435, 12.813], [10.969, 12.228, 5.04], [1.475, 11.616, 0.45], [5.27, 5.329, 7.661], [2.554, 0.561, 14.576], [14.202, 8.853, 8.673], [0.325, 6.346, 0.563], [12.609, 1.586, 5.4], [10.979, 13.081, 8.377], [10.692, 6.731, 6.673], [14.45, 4.27, 10.507], [12.649, 8.743, 11.79], [1.976, 10.803, 10.346], [8.914, 11.229, 4.642], [2.355, 4.111, 13.297], [2.859, 6.884, 5.256], [9.176, 11.691, 2.261], [1.932, 3.395, 2.757], [13.754, 1.035, 8.618], [6.74, 3.315, 4.617], [8.547, 4.189, 2.428], [7.47, 7.75, 9.768], [5.392, 2.957, 0.499], [14.072, 7.835, 6.538], [2.862, 8.45, 0.611], [0.095, 4.253, 6.912], [2.501, 2.648, 9.307], [11.898, 2.2, 11.873], [8.137, 14.422, 5.682], [1.966, 0.876, 6.326], [10.281, 4.63, 0.815], [10.523, 8.382, 10.683], [0.096, 10.661, 13.388], [7.322, 10.563, 1.32], [11.355, 6.509, 1.81], [5.458, 1.45, 3.863], [7.985, 3.424, 12.937], [5.083, 5.251, 11.563], [13.154, 5.757, 13.796], [9.338, 11.431, 8.576], [12.648, 10.675, 1.755], [4.563, 1.406, 11.82], [11.198, 13.891, 10.56], [12.008, 11.858, 11.596], [8.559, 5.623, 6.769], [9.643, 1.072, 0.411], [5.779, 10.982, 9.425], [7.365, 7.194, 13.346], [4.906, 8.076, 1.599], [5.961, 8.609, 6.564], [4.97, 5.471, 0.991], [12.461, 10.396, 5.572], [2.222, 10.408, 6.59], [3.106, 7.642, 9.064], [11.293, 3.608, 8.476], [13.363, 13.929, 0.009], [4.758, 11.449, 13.38], [8.826, 4.571, 11.024], [0.704, 9.091, 3.409], [11.881, 7.834, 13.832], [5.406, 11.931, 3.92], [5.576, 1.668, 7.578], [0.624, 14.022, 11.639], [9.632, 7.477, 3.171], [7.743, 6.415, 2.276], [6.225, 14.187, 0.853], [10.596, 9.397, 8.605], [3.394, 7.742, 13.058]], "Si": [[14.193, 12.318, 1.441], [5.913, 0.269, 5.793], [1.767, 9.421, 8.607], [13.82, 12.645, 12.731], [7.193, 6.098, 11.343], [4.175, 7.263, 7.084], [3.73, 2.385, 13.748], [5.204, 6.418, 13.551], [1.364, 8.6, 5.511], [0.855, 2.266, 7.772], [12.55, 3.588, 6.564], [12.836, 2.758, 9.956], [6.624, 12.192, 14.459], [6.939, 6.887, 7.71], [13.751, 10.744, 3.739], [3.45, 0.99, 8.069]], "Te": [[6.113, 9.988, 11.751], [0.696, 1.574, 1.396], [4.19, 13.358, 2.15], [6.266, 13.451, 9.416], [14.573, 3.05, 12.808], [8.809, 2.232, 5.819], [0.098, 5.139, 2.813], [0.544, 12.797, 9.422], [12.024, 2.571, 3.06], [10.191, 13.367, 14.158], [7.099, 1.214, 12.112]]}}, "structure_relaxed_by_dft": {"cubic_cell_side_angstrom": 14.617, "positions_angstrom": {"Se": [[11.321, 4.706, 5.247], [0.055, 12.853, 3.472], [9.67, 1.223, 2.848], [3.587, 13.535, 9.123], [4.625, 12.962, 5.931], [8.156, 12.503, 12.762], [10.828, 12.358, 4.387], [1.452, 11.647, 0.195], [5.187, 5.29, 7.854], [2.632, 0.648, 14.428], [14.181, 8.405, 8.745], [0.331, 6.54, 0.534], [12.562, 1.233, 5.539], [11.079, 13.01, 8.124], [10.654, 6.36, 6.872], [14.289, 4.202, 10.537], [12.689, 8.935, 11.629], [1.884, 10.764, 10.375], [8.909, 11.205, 3.892], [2.368, 4.243, 13.268], [2.639, 6.735, 5.501], [9.001, 10.489, 1.579], [1.967, 3.546, 2.621], [13.722, 0.873, 8.668], [6.863, 3.228, 4.862], [8.777, 4.413, 2.299], [7.386, 7.858, 9.799], [5.457, 3.043, 0.417], [13.791, 7.997, 6.434], [3.361, 8.853, 1.094], [14.517, 4.114, 6.953], [2.398, 2.597, 9.39], [11.963, 1.941, 12.053], [8.079, 14.303, 6.079], [1.932, 0.877, 6.354], [10.643, 4.714, 0.934], [10.535, 8.572, 10.571], [14.496, 10.727, 13.251], [6.725, 10.456, 1.063], [11.57, 6.79, 1.911], [5.627, 1.455, 3.923], [8.237, 3.476, 12.838], [5.108, 5.429, 11.744], [13.239, 5.881, 13.655], [9.416, 11.351, 8.187], [12.726, 10.575, 1.607], [4.697, 1.639, 11.694], [10.991, 13.964, 10.258], [11.852, 12.095, 11.493], [8.465, 5.401, 7.04], [9.651, 1.165, 0.398], [5.912, 10.951, 9.355], [7.591, 7.233, 13.413], [5.004, 7.901, 2.331], [5.916, 8.456, 6.504], [5.085, 5.404, 1.133], [12.238, 10.639, 5.378], [2.074, 10.333, 6.659], [3.203, 7.736, 9.214], [11.153, 3.212, 8.619], [13.295, 13.989, 14.61], [4.601, 11.918, 13.045], [8.788, 4.648, 10.855], [0.641, 9.027, 3.427], [11.92, 7.955, 13.619], [5.321, 11.988, 3.88], [5.486, 1.689, 7.647], [0.703, 14.026, 11.599], [9.979, 7.279, 3.517], [8.025, 6.677, 2.339], [6.272, 14.243, 0.89], [10.626, 9.336, 8.374], [3.772, 8.113, 13.491]], "Si": [[14.195, 12.295, 1.31], [5.877, 0.264, 5.885], [1.668, 9.334, 8.677], [13.727, 12.793, 12.64], [7.238, 6.201, 11.393], [4.102, 7.207, 7.197], [3.763, 2.512, 13.634], [5.437, 6.488, 13.747], [1.21, 8.538, 5.562], [0.786, 2.193, 7.834], [12.408, 3.254, 6.693], [12.785, 2.556, 10.098], [6.495, 12.328, 14.301], [6.875, 6.829, 7.806], [13.711, 10.745, 3.653], [3.386, 0.967, 8.125]], "Te": [[5.744, 10.026, 11.794], [0.792, 1.645, 1.309], [4.165, 13.426, 2.099], [6.191, 13.411, 9.465], [14.592, 3.081, 12.901], [9.01, 2.033, 5.699], [0.014, 5.152, 2.657], [0.488, 12.779, 9.408], [12.027, 2.246, 3.211], [10.194, 13.519, 14.059], [7.194, 1.299, 12.138]]}}, "structure_as_vasp_had_left_it": {"cubic_cell_side_angstrom": 14.597, "positions_angstrom": {"Se": [[11.404, 4.791, 5.147], [14.572, 12.929, 3.544], [9.636, 1.226, 2.835], [3.562, 13.472, 9.16], [4.711, 12.894, 5.966], [8.043, 12.436, 12.765], [10.885, 12.282, 4.869], [1.413, 11.718, 0.341], [5.3, 5.355, 7.716], [2.582, 0.619, 14.482], [14.194, 8.357, 8.637], [0.313, 6.501, 0.533], [12.563, 1.282, 5.497], [10.902, 13.028, 8.228], [10.773, 6.495, 6.739], [14.322, 4.228, 10.493], [12.793, 8.863, 11.597], [1.782, 10.709, 10.365], [8.927, 11.172, 4.407], [2.374, 4.19, 13.222], [2.83, 6.843, 5.336], [9.055, 11.329, 1.964], [1.882, 3.523, 2.676], [13.674, 0.891, 8.645], [6.714, 3.275, 4.805], [8.674, 4.398, 2.302], [7.448, 7.823, 9.797], [5.437, 3.012, 0.422], [13.937, 7.86, 6.322], [3.203, 8.823, 0.635], [14.586, 4.111, 6.911], [2.4, 2.551, 9.392], [11.902, 2.078, 11.988], [8.115, 14.368, 5.923], [1.952, 0.828, 6.355], [10.525, 4.731, 0.923], [10.632, 8.479, 10.558], [14.544, 10.675, 13.351], [6.964, 10.456, 1.251], [11.413, 6.839, 1.86], [5.509, 1.453, 3.933], [8.233, 3.411, 12.819], [5.151, 5.247, 11.583], [13.183, 5.847, 13.652], [9.309, 11.299, 8.335], [12.619, 10.653, 1.707], [4.661, 1.481, 11.741], [10.916, 13.854, 10.423], [11.868, 11.918, 11.485], [8.584, 5.531, 6.923], [9.604, 1.067, 0.427], [5.796, 10.866, 9.403], [7.517, 7.147, 13.345], [4.802, 8.0, 2.002], [6.024, 8.585, 6.501], [4.972, 5.355, 1.017], [12.393, 10.483, 5.509], [2.099, 10.38, 6.631], [3.237, 7.727, 9.106], [11.184, 3.338, 8.528], [13.206, 13.972, 14.558], [4.581, 11.678, 13.21], [8.863, 4.575, 10.85], [0.761, 9.14, 3.35], [11.934, 7.955, 13.599], [5.39, 11.925, 3.906], [5.514, 1.621, 7.687], [0.639, 13.979, 11.601], [9.765, 7.375, 3.41], [7.847, 6.634, 2.258], [6.214, 14.184, 0.929], [10.626, 9.335, 8.392], [3.653, 7.864, 13.129]], "Si": [[14.094, 12.361, 1.383], [5.892, 0.257, 5.874], [1.68, 9.325, 8.617], [13.699, 12.681, 12.652], [7.264, 6.103, 11.311], [4.213, 7.283, 7.1], [3.727, 2.447, 13.635], [5.378, 6.344, 13.581], [1.333, 8.584, 5.466], [0.801, 2.167, 7.814], [12.449, 3.325, 6.609], [12.767, 2.634, 10.034], [6.485, 12.222, 14.414], [6.98, 6.904, 7.741], [13.728, 10.765, 3.691], [3.393, 0.917, 8.138]], "Te": [[5.836, 9.954, 11.829], [0.705, 1.653, 1.309], [4.139, 13.334, 2.163], [6.179, 13.327, 9.45], [14.529, 3.076, 12.852], [8.912, 2.187, 5.697], [14.568, 5.182, 2.689], [0.46, 12.788, 9.373], [11.989, 2.271, 3.168], [10.171, 13.411, 13.979], [7.185, 1.229, 12.137]]}}, "notes_on_the_results": {"why_null": "Values of youngs_modulus_gpa, bulk_modulus_gpa and shear_modulus_gpa that aren't known to be sound are left out."}, "run_times": ["melt and quench on a learned NEP in LAMMPS, and an anneal on PET-MAD-S 1.6, 6 runs (100 atoms): 922 to 1,114 s each on 4 vCPUs (AMD EPYC).", "r²SCAN+rVV10 relaxation in our DFT code, 6 runs (100 atoms): 129 to 375 s each on 8 vCPUs (AMD EPYC).", "r²SCAN optical spectrum and HSE06 levels in our DFT code, 6 runs (100 atoms): 114 to 341 s each on 16 vCPUs (AMD EPYC, Intel Xeon)."]}